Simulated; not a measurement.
{"formula": "FeGe", "space_group": "P2_13", "property": "relaxed structure and ground state", "method": {"name": "revPBE+D3", "program": "dft", "in_general": "The crystal is relaxed with density functional theory in a plane-wave PAW code, using revPBE+D3, with spin. That is revPBE, a GGA functional, with the D3(BJ) correction for dispersion forces. DFT starts from a learned potential's guess (PET-MAD or PET-OMat) where that lies near the starting structure, and from the starting structure too where the guess goes far. A few collinear magnetic orders are tried wherever a moment survives, and the relaxation keeps the starting symmetry unless such an order lowers it. All this is at 0 K, for perfectly ordered crystals, without zero-point energy, spin–orbit coupling or a Hubbard U."}, "structure": {"cell": {"a": 4.591}, "sites": [["Fe", "4a", 0.1124, 0.1124, 0.1124], ["Ge", "4a", 0.4073, 0.4073, 0.4073]], "relaxed_in": "revPBE+D3", "starting_structure": "a measured one from the Crystallography Open Database", "before_relaxation": {"space_group": "P2_13", "cell": {"a": 4.689}, "sites": [["Fe", "4a", 0.115, 0.115, 0.115], ["Ge", "4a", 0.408, 0.408, 0.408]]}}, "values": {"volume_Å3_per_atom": 12.1, "density_g_per_cm3": 8.82, "formation_energy_eV_per_atom": -0.244, "band_gap_eV": 0.0, "magnetic_order": "ferromagnetic", "net_spin_moment_μB_per_formula_unit": 1.03, "largest_atomic_spin_moment_μB": 1.12}, "measured": ["Measured at an unlisted temperature: a = 4.689 Å (Lebech et al., Journal of Physics: Condensed Matter 1, 6105, 1989; COD 1524803). The relaxed volume is 6.1% smaller. In the measured cell, the relaxed fractional coordinates put every atom within 0.03 Å of its measured place."], "notes_on_the_results": {"notes": ["Relaxed FeGe: space group P2_13, 8 atoms in the primitive cell, 12.10 Å³ per atom, 8.82 g/cm³", "Neighbours: Fe has 7 Ge (1 at 2.35, 3 at 2.40 and 3 at 2.57 Å) and 6 Fe at 2.82 Å. Ge has 7 Fe (1 at 2.35, 3 at 2.40 and 3 at 2.57 Å) and 6 Ge at 2.84 Å.", "Formation energy: −0.244 eV per atom, from ferromagnetic bcc Fe (space group Im-3m) and Ge (space group Fd-3m).", "Magnetism: ferromagnetic, with a net moment of 1.03 μB per formula unit (μ₀M = 0.494 T). The moments within atomic spheres, whose radii are about 0.4 of each atom's shortest bond and so grow with it, are Fe 1.12, Ge −0.05 μB.", "This is the lowest state found from 14 collinear starts. On the structure relaxed from parallel spins, rougher runs with fewer k-points give the states these energies in meV per Fe, by the share of Fe–Fe pairs that are opposed: parallel, 0; 1/3 at 2.82 Å, 2/3 at 4.17 Å and 1/3 at 4.42 Å, +29; 1/3 at 2.82 Å, 1/3 at 4.17 Å and 2/3 at 4.42 Å, +30; 1/3 at 2.82 Å, 2/3 at 4.17 Å and 2/3 at 4.42 Å, +33. With each relaxed and with the full k-points, the best other state lies 22 meV per Fe higher. The list leaves out further states, from +41 up.", "Band gap (revPBE+D3): none, so it is a metal. The density of states at the Fermi level, averaged over about 0.1 eV, is 0.76 per eV per atom. Its spin polarisation is 84%, in favour of the minority spin."]}, "run_times": {"this_calculation": ["revPBE+D3 single point, 9 runs: from 6 s (8 atoms, 5×5×5 k-mesh, spin-polarised) to 63 s (8 atoms, 432 k-points, spin-polarised, light settings) on 4 vCPUs (AMD EPYC), summing to 3.3 min.", "revPBE+D3 single point, 8 runs (16 atoms, spin-polarised): from 9 s (6×6×6 k-mesh, light settings) to 24 s (512 k-points) on 16 vCPUs (AMD EPYC), summing to 2.1 min.", "revPBE+D3 relaxation, 2 runs (8 atoms, 432 k-points, 5 steps): 10 s and 47 s (spin-polarised) on 4 vCPUs (AMD EPYC).", "revPBE+D3 relaxation, 4 runs (spin-polarised): from 26 s (8 atoms, 432 k-points, 7 steps) to 50 s (8 atoms, 432 k-points, 6 steps) on 16 vCPUs, summing to 2.4 min.", "revPBE+D3 single point, 3 runs (16 atoms, 216 k-points, spin-polarised, light settings): 24 s to 2.1 min each on 16 vCPUs (AMD EPYC), summing to 3.7 min.", "revPBE+D3 single point with band energies (8 atoms, 1,024 k-points, bands at 121 k-points, spin-polarised): 28 s on 4 vCPUs (AMD EPYC).", "s-dftd3, D3 dispersion energies at several volumes (8 atoms): 1 s on 4 vCPUs (Intel Xeon).", "Together these used 2.5 vCPU-hours."]}}